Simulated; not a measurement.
{"formula": "Ba2MnSe2F2", "space_group": "P-4m2", "property": "effective masses", "method": {"name": "r²SCAN without spin–orbit coupling or phonons, as the bare bands' conductivity masses, averaged over each edge's carriers at 300 K", "program": "The DFT code and BoltzTraP2 26.3.1", "known_error": "We have no test on magnets or on bands as narrow as its holes', whose masses depend strongly on the functional, and whose real carriers often hop as small polarons."}, "notes": ["A carrier's mass is the harmonic mean over directions.", "The distance to the next band is the least at one k-point, among the states within 0.1 eV of the edge.", "The moments are held in their order, which a real crystal may have lost at 300 K. Another order, even of nearly the same energy, can halve or double a heavy mass.", "Values are capped at 50 mₑ. A heavier mass is only rough, and the interpolation's noise can make it far too light.", "The remaining notes are on the crystal's structure and ground state.", "r²SCAN can choose the wrong magnetic order, or give one to a crystal that really has none."], "caution": "The crystal's structure or ground state is in some doubt; see the notes after the results.", "values": {"electron_mass_mₑ": 0.84, "electron_masses_by_direction_mₑ": {"in the ab plane": 0.63, "along c": 2.8}, "electron_density_of_states_mass_mₑ": 0.92, "effective_density_of_conduction_states_at_300_K_per_cm3": 2.2e+19, "distance_to_the_next_conduction_band_of_its_spin_eV": 0.31, "hole_mass_mₑ": 3.5, "hole_masses_by_direction_mₑ": {"in the ab plane": 2.4, "along c": "over 50"}, "hole_density_of_states_mass_mₑ": 5.4, "effective_density_of_valence_states_at_300_K_per_cm3": 3.2e+20, "distance_to_the_next_valence_band_of_its_spin_eV": 0.0}, "structure": {"cell": {"a": 4.242, "c": 9.375}, "sites": [["Ba", "2g", 0, 0.5, 0.3337], ["Mn", "1a", 0, 0, 0], ["Se", "2g", 0, 0.5, 0.8447], ["F", "1c", 0.5, 0.5, 0.5], ["F", "1d", 0, 0, 0.5]], "relaxed_in": "r²SCAN", "starting_structure": "a calculated one from the Open Quantum Materials Database"}, "ground_state": {"method": "r²SCAN", "program": "dft", "energy_above_hull_meV_per_atom": 7, "magnetic_order": "antiferromagnetic"}, "notes_on_the_results": {"notes": ["Holes: 2.37 mₑ in the ab plane and 420 along c, with a harmonic mean of 3.54. Their density-of-states mass, with all bands and valleys, is 5.41 mₑ. At the edge's own wavevector, the next band of its spin lies 0.24 eV lower. Among the states within 0.1 eV of the edge, that vertical distance falls to zero.", "The magnetic cell is twice as large as the crystal's primitive cell. That folds the bands, so the next band can be the same one, brought from another wavevector.", "The remaining notes are on the crystal's structure and ground state.", "Without a U, the gap in r²SCAN of a compound with moments on an open d shell can be several times too narrow."]}, "run_times": {"this_property": ["r²SCAN single point with band energies, 5 runs (14 atoms, 147 k-points, spin-polarised): from 18 s (bands at 20 k-points) to 1.9 min (bands at 320 k-points) on 16 vCPUs (AMD EPYC), summing to 5.2 min.", "r²SCAN single point with band energies (14 atoms, 147 k-points, bands at 1 k-point, spin-polarised): 32 s on 4 vCPUs (AMD EPYC).", "BoltzTraP2, band interpolation and Boltzmann transport (14 atoms, 12 bands, 357 irreducible k-points): 9 s on 4 vCPUs (AMD EPYC).", "Together these used 86 vCPU-minutes."]}}